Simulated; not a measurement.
{"formula": "Ta2Nb3Mo3", "space_group": "Immm", "property": "orbital make-up of the electronic states", "method": {"name": "r²SCAN, with Löwdin's projections of the states", "program": "our DFT code", "known_error": "In our tests on 61 crystals, our DFT code and VASP agreed within 0.05 eV on a centre and 1 point on a share nine times in ten, but another choice of orbitals often changes a share by 10 to 60% of itself, and typically moves a centre by 0.1 eV, or by 0.3 for an early metal's d and 0.7 for a metal's p."}, "notes": ["Our DFT code projects the states on free atoms' orbitals, made orthogonal by Löwdin's method, and our own script averages over energy, so counts and shares are approximate.", "A shell's centre is the mean energy of the middle 80% of its filled states, over all its element's atoms, and its marks are the means around their 10% and 90% points. Its count includes its share of the bonds, so a formally empty shell has one too.", "Energies are from the Fermi level, and states are counted down to −17 eV. A shell may have gaps between its marks, so its centre is a mean and needn't be a level. Weight in a distant band can pull a mark far out, and the centre too.", "Densities of states are of both spins, and are converged to about 5%, except beside narrow peaks and in dips. Those at the Fermi level are averaged over about 0.1 eV, so beside a steep edge they take in its tail.", "The rest of the states lies in shells that aren't named, such as most elements' outer s, or in no orbital, as between the atoms. Most metals' empty p shells aren't projected on, so their neighbours' counts and shares take in part of that weight.", "These states are calculated without spin–orbit coupling, which would split Ta 5d."], "values": {"filled_shells": {"Ta 5d": {"electrons_per_atom": 4.0, "centre_eV": -1.88, "lower_mark_eV": -3.8, "upper_mark_eV": -0.4}, "Nb 4d": {"electrons_per_atom": 4.2, "centre_eV": -2.02, "lower_mark_eV": -3.8, "upper_mark_eV": -0.5}, "Mo 4d": {"electrons_per_atom": 5.3, "centre_eV": -1.94, "lower_mark_eV": -3.7, "upper_mark_eV": -0.5}}, "states_at_the_fermi_level_per_eV_per_atom": 0.74, "mean_states_per_eV_per_atom_in_ranges_from_the_fermi_level": {"−1.5 to 0 eV": 1.27, "−0.3 to 0 eV": 0.88, "0 to 0.3 eV": 0.65, "0 to 1.5 eV": 0.49}, "shares_at_the_fermi_level_percent": {"Mo 4d": 30, "Ta 5d": 28, "Nb 4d": 26, "the rest": 16}, "states_at_the_fermi_level_per_eV_per_atom_of_its_element": {"Ta 5d": 0.83, "Nb 4d": 0.51, "Mo 4d": 0.6}}, "structure": {"cell": {"a": 3.234, "b": 4.651, "c": 18.101}, "sites": [["Ta", "4i", 0, 0, 0.2456], ["Nb", "2a", 0, 0, 0], ["Nb", "4j", 0.5, 0, 0.3781], ["Mo", "2c", 0.5, 0.5, 0], ["Mo", "4j", 0.5, 0, 0.1248]], "relaxed_in": "r²SCAN", "starting_structure": "a calculated one from the Alexandria database"}, "ground_state": {"method": "r²SCAN", "program": "our DFT code", "energy_above_hull_meV_per_atom": 27, "magnetic_order": "none"}, "notes_on_the_results": {"notes": ["Within 1.5 eV of the Fermi level the density of states, per eV and atom and averaged over about 0.1 eV, is highest (1.71) at −0.70 eV. It stays above half of that from −2.28 to −0.12 eV, which reaches beyond those 1.5 eV. Within 1.5 eV of the Fermi level it is lowest (0.38) at +0.70 eV."]}, "run_times": {"this_property": ["Our DFT code, r²SCAN single point with density of states (8 atoms, 11×11×11 k-mesh, 21×21×21 k-mesh for the density of states): 62 s on 16 vCPUs (AMD EPYC)."]}}